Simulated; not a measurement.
{"formula": "HgGa4Sb4Te", "space_group": "R3m", "property": "point defect", "of": {"defect": "Li on Hg's site"}, "method": {"name": "r²SCAN+rVV10 supercell at one k-point, searched from several starting structures in PBEsol, corrected for its size, and set against HSE06's band edges", "program": "VASP 6.6.1, with our DFT code for the band edges and the permittivity, and pydefect 0.10.1 for the correction", "known_error": "Twenty-four acceptors' levels were 0.26 eV from measured ones on average, and mostly too deep; formation energies were 0.5 eV off for Schottky and Frenkel pairs, nearly all in halides, and a like calculation of neutral oxygen vacancies was 0.8 eV off."}, "notes": ["Charges from +1 to −1 were calculated, in a supercell of 70 atoms whose images lie 11.5 Å apart. There, at one mean-value k-point, away from Γ, VASP relaxed eight defect structures with PBEsol, and then, with r²SCAN+rVV10, the best at each charge that the defect held. A relaxation stops, often at its first step in the second functional, once it is predicted to gain under 4 meV more in the first or 8 meV in the second, and that gain is counted. One that runs out of steps may have up to 50 meV left. The size correction (after Kumagai and Oba) uses a static permittivity of 15.3 to 15.4 by axis, from our DFT code's perturbation theory with r²SCAN. That functional gives this crystal a direct gap of only 0.22 eV, so the permittivity is a rough one, from a coarse k-mesh that avoids the points of high symmetry.", "Only the nearest neighbours are listed, so longer bonds may be left out.", "The remaining notes are on the crystal's structure and ground state.", "Without spin–orbit coupling, a narrow gap in r²SCAN+rVV10 of a compound of Sb, Te, Hg or Tl can be too wide as well as too narrow.", "With spin–orbit coupling a gap in r²SCAN+rVV10 is usually too narrow, so it needn't be nearer the real one than the gap without."], "values": {"host_band_gap_eV": 0.57, "stable_charges": [0, -1], "transition_levels": [{"charges": "0/-1", "above_valence_band_eV": 0.02, "below_conduction_band_eV": 0.55, "kind": "shallow acceptor"}], "formation_energy_with_fermi_level_at_valence_band_top_eV": {"0": 0.57, "-1": 0.59}, "formation_energy_with_fermi_level_in_mid_gap_eV": 0.3, "growth_for_these_energies": {"favours_the_defect": "most", "chemical_potentials_from_elements_at_0_K_eV": {"Li": -1.61, "Hg": 0.0}, "in_equilibrium_with": ["the phases into which the crystal would decompose, in its place", "elemental Hg", "elemental Sb", "solid GaSb from the Materials Project", "solid GaTe from the Materials Project", "solid LiGaTe₂ from the Materials Project"]}}, "structure": {"cell": {"a": 4.352, "c": 54.059}, "sites": [["Hg", "3a", 0, 0, 0], ["Ga", "3a", 0, 0, 0.196], ["Ga", "3a", 0, 0, 0.3993], ["Ga", "3a", 0, 0, 0.594], ["Ga", "3a", 0, 0, 0.7976], ["Sb", "3a", 0, 0, 0.0502], ["Sb", "3a", 0, 0, 0.245], ["Sb", "3a", 0, 0, 0.4483], ["Sb", "3a", 0, 0, 0.8466], ["Te", "3a", 0, 0, 0.6425]], "relaxed_in": "r²SCAN+rVV10", "starting_structure": "a calculated one, made by putting other elements into a structure from the Materials Project or the Crystallography Open Database and relaxing it with the learned potential PET-OMat"}, "ground_state": {"method": "r²SCAN+rVV10", "program": "our DFT code", "energy_above_hull_meV_per_atom": 15, "magnetic_order": "none"}, "notes_on_the_results": {"notes": ["Aligned by the mean electrostatic potential, HSE06's valence-band top lies 0.16 eV below r²SCAN+rVV10's, and its conduction-band bottom 0.22 eV above r²SCAN+rVV10's, whose gap is 0.20 eV with the supercell's settings. Spin–orbit coupling is left out, and may narrow that gap by up to a few tenths of an eV. Unless it is said below, a deep level stays put while those edges move, so its depth changes by that edge's shift.", "The level (0/−1) is shallow: no deeper state of its hole was found by a search that began in PBEsol, and a hydrogen-like model with a calculated band mass of 0.36 free-electron masses binds it by roughly 0.021 eV.", "At a charge of −1, it has 3 Te at 2.63 Å and 1 Sb at 2.69 Å, where Hg had 1 Sb at 2.71 Å and 3 Te at 2.83 Å.", "These energies put the crystal 15 meV per atom above its competing phases of other formulas, which is within the functional's error, so it is taken as level with them, which narrows the chemical potentials' range or fixes them."]}, "run_times": {"this_property": ["Our DFT code, r²SCAN single point, 2 runs (10 atoms): 8 s (49 k-points) and 14 s (169 k-points) on 4 vCPUs (AMD EPYC).", "Our DFT code, r²SCAN single point with band energies, 3 runs (10 atoms, 100 k-points): from 12 s (bands at 3 k-points) to 18 s (bands at 55 k-points) on 4 vCPUs (AMD EPYC), summing to 47 s.", "Our DFT code, HSE06 single point with band energies, 2 runs (10 atoms, 64 k-points, bands at 3 k-points): 2.3 to 2.4 min each on 16 vCPUs (AMD EPYC).", "Our DFT code, r²SCAN single point with band energies (10 atoms, 100 k-points, bands at 4 k-points): 12 s on 4 vCPUs (Intel Xeon 6975P-C).", "Our DFT code, r²SCAN DFPT permittivity and Born charges with their ground state (10 atoms, 25 k-points): 5.8 min on 4 vCPUs (AMD EPYC 9R45).", "Our DFT code, r²SCAN DFPT Γ-point phonons with their ground state (10 atoms, 25 k-points): 52 min on 4 vCPUs (Intel Xeon 6975P-C).", "pydefect, finite-size charge corrections, 7 runs: 2 s each on 4 vCPUs (Intel Xeon), summing to 14 s.", "Its runs, timed or not, include those on the perfect crystal, and any on an element, but not those behind its hull of competing phases."]}}